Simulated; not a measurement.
{"formula": "Ag7Au3Al", "space_group": "P3m1", "property": "electric field gradients and quadrupole couplings", "method": {"name": "r²SCAN", "program": "dft", "known_error": "These runs use's own PAW data, which differ from the ground state's."}, "notes": ["The gradients are for atoms at rest. Vzz is the tensor's principal value of largest size. A coupling is the size of eQVzz/h, for the isotope's tabulated quadrupole moment Q (Stone, IAEA, INDC(NDS)-0833, 2021). A site's number counts its element's sites in the structure's order.", "Spin–orbit coupling is left out, which can move the gradients at and beside Au. In our tests it moved some heavy elements' by next to nothing, and Bi's in Bi₂Se₃ by over half."], "caution": "Some of these results are doubtful; see the notes after them.", "values": {"sites": {"Ag1": {"Vzz_1e21_V_per_m2": -0.89, "asymmetry": 0.0}, "Ag2": {"Vzz_1e21_V_per_m2": 4.43, "asymmetry": 0.56}, "Ag3": {"Vzz_1e21_V_per_m2": 4.12, "asymmetry": 0.87}, "Au": {"Vzz_1e21_V_per_m2": 11.5, "asymmetry": 1.0, "isotope": "197Au", "quadrupole_coupling_size_MHz": 152, "highest_NQR_line_MHz": 87.7}, "Al": {"Vzz_1e21_V_per_m2": 0.08, "asymmetry": 0.0, "isotope": "27Al", "quadrupole_coupling_size_MHz": 0.273, "highest_NQR_line_MHz": 0.082}}}, "structure": {"cell": {"a": 5.74, "c": 6.966}, "sites": [["Ag", "1a", 0, 0, 0], ["Ag", "3d", 0.4993, 0.5007, 0.0081], ["Ag", "3d", 0.8314, 0.1686, 0.3392], ["Au", "3d", 0.1673, 0.8327, 0.6681], ["Al", "1b", "1/3", "2/3", 0.364]], "relaxed_in": "r²SCAN", "starting_structure": "a calculated one from the Alexandria database"}, "ground_state": {"method": "r²SCAN", "program": "dft", "energy_above_hull_meV_per_atom": 98, "magnetic_order": "none"}, "notes_on_the_results": {"notes": ["By Löwdin's projections in the DFT code, Au's d orbitals hold 9.75 electrons, and dxy + dx²−y² − (dxz + dyz)/2 − dz² is −0.05, with z along the axis of Vzz. These counts move charge from anions to cations, so they compare only between sites with like neighbours, and to about 0.03 electron. A positive imbalance makes Vzz more positive, but uneven p orbitals, which aren't counted, often outweigh it.", "The gradient at Au is less sure than the known error says. Those of linear gold(I) were 11 to 38% too small, and those of square-planar gold(III) up to 1.9 mm/s off, most of all where the measured one is near zero.", "At Ag1, Ag2, Ag3 and Al, a coarser mesh of k-points may change the gradient by up to a quarter, or by 0.04 × 10²¹ V/m² where it is small.", "Where the asymmetry is near 1, Vzz's sign and axis say little."]}, "run_times": {"this_property": ["r²SCAN single point with electric field gradients (11 atoms, 972 k-points): 2.3 min on 4 vCPUs (Intel Xeon).", "r²SCAN single point with electric field gradients on a coarser k-mesh as a check (11 atoms, 525 k-points): 64 s on 4 vCPUs (Intel Xeon).", "r²SCAN single point (11 atoms, 525 k-points): 54 s on 4 vCPUs (Intel Xeon).", "Together these used 17 vCPU-minutes."]}}